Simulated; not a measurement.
{"formula": "Cs2HgSn3S8", "space_group": "P2_12_12_1", "property": "relaxed structure and ground state", "method": {"name": "SCAN", "program": "VASP 6.6.1", "in_general": "The crystal is relaxed with density functional theory in VASP, a plane-wave PAW code, using SCAN, a meta-GGA functional, with spin. DFT starts from a learned potential's guess (PET-MAD or PET-OMat) where that lies near the starting structure, and from the starting structure too where the guess goes far. A few collinear magnetic orders are tried wherever a moment survives, and the relaxation keeps the starting symmetry unless such an order lowers it. All this is at 0 K, for perfectly ordered crystals, without zero-point energy, spin–orbit coupling, a Hubbard U or long-range dispersion forces. VASP gives the energies, forces and stresses, and our own optimiser moves the atoms and the cell, with the stress corrected for the finite cutoff."}, "values": {"volume_Å3_per_atom": 31.51, "density_g_per_cm3": 4.06, "formation_energy_eV_per_atom": -0.715, "band_gap_eV": 2.08, "least_direct_gap_eV": 2.08, "magnetic_order": "none"}, "structure": {"cell": {"a": 7.739, "b": 12.602, "c": 18.094}, "sites": [["Cs", "4a", 0.2328, 0.192, 0.1601], ["Cs", "4a", 0.2452, 0.1352, 0.5531], ["Hg", "4a", 0.0278, 0.9977, 0.3502], ["Sn", "4a", 0.0176, 0.4784, 0.6525], ["Sn", "4a", 0.2311, 0.4302, 0.9846], ["Sn", "4a", 0.2328, 0.4528, 0.3211], ["S", "4a", -0.0009, 0.0961, 0.7392], ["S", "4a", 0.0065, 0.609, 0.5514], ["S", "4a", 0.0251, 0.8883, 0.2297], ["S", "4a", 0.0316, 0.8757, 0.4626], ["S", "4a", 0.2275, 0.8675, 0.8533], ["S", "4a", 0.2303, 0.6249, 0.1576], ["S", "4a", 0.2385, 0.6167, 0.9475], ["S", "4a", 0.2397, 0.6388, 0.3596]], "relaxed_in": "SCAN", "starting_structure": "a measured one from the Crystallography Open Database", "before_relaxation": {"space_group": "P2_12_12_1", "cell": {"a": 7.667, "b": 12.341, "c": 17.901}, "sites": [["Cs", "4a", 0.2379, 0.1837, 0.1593], ["Cs", "4a", 0.2458, 0.1368, 0.5541], ["Hg", "4a", 0.0301, 0.9951, 0.3503], ["Sn", "4a", 0.0148, 0.4811, 0.6516], ["Sn", "4a", 0.231, 0.4269, 0.9842], ["Sn", "4a", 0.2344, 0.4534, 0.3196], ["S", "4a", 0.0041, 0.0988, 0.7388], ["S", "4a", 0.0041, 0.6121, 0.5509], ["S", "4a", 0.0246, 0.8854, 0.2294], ["S", "4a", 0.0326, 0.871, 0.4628], ["S", "4a", 0.2288, 0.8666, 0.854], ["S", "4a", 0.231, 0.6222, 0.1593], ["S", "4a", 0.2383, 0.6161, 0.9473], ["S", "4a", 0.2402, 0.6425, 0.3586]]}}, "measured": ["Measured at an unlisted temperature: a = 7.667 Å, b = 12.341 Å and c = 17.901 Å (Morris et al., Chemistry of Materials, 2013; COD 4001814). The relaxed volume is 4.2% larger. In the measured cell, the relaxed fractional coordinates put every atom within 0.12 Å of its measured place."], "notes_on_the_results": {"notes": ["Relaxed Cs₂HgSn₃S₈: space group P2_12_12_1, 56 atoms in the primitive cell, 31.51 Å³ per atom, 4.06 g/cm³", "Neighbours: Cs1 has 11 S at 3.59 to 4.42 Å, 1 Hg at 4.35 Å and 2 Sn at 4.37 and 4.39 Å [1 more S at 4.94 Å]. Cs2 has 9 S at 3.57 to 4.14 Å. Hg has 4 S (2 at 2.55, 1 at 2.56 and 1 at 2.58 Å) [HgS₄ tetrahedron, angles 99 to 115°]. Sn1, Sn2 and Sn3 have 4 S at 2.34 to 2.46 Å [SnS₄ tetrahedron, angles 94 to 118°]. S1 and S8 have 2 Sn at 2.41 to 2.46 Å (86 to 99° apart) and 2 Cs at 3.73 to 4.15 Å. S2 and S7 have 2 Sn at 2.41 to 2.46 Å (85 to 102° apart) and 3 Cs at 3.67 to 4.38 Å. S3 has 1 Sn at 2.34 Å, 1 Hg at 2.58 Å (Sn–S–Hg 99°) and 3 Cs (1 at 3.67, 1 at 3.75 and 1 at 4.34 Å). S4 has 1 Sn at 2.35 Å, 1 Hg at 2.55 Å (Sn–S–Hg 98°) and 3 Cs (1 at 3.80, 1 at 4.01 and 1 at 4.10 Å). S5 has 1 Sn at 2.36 Å, 1 Hg at 2.55 Å (Sn–S–Hg 102°) and 2 Cs at 3.59 and 3.62 Å. S6 has 1 Sn at 2.35 Å, 1 Hg at 2.56 Å (Sn–S–Hg 107°) and 1 Cs at 3.57 Å. The shortest Sn–Sn distance is 3.32 Å and Hg–Sn 3.70 Å.", "Formation energy: −0.715 eV per atom, from bcc Cs (space group Im-3m), simple cubic Hg (space group Pm-3m; SCAN puts this form 1 meV per atom lower than α-Hg), grey Sn (space group Fd-3m) and orthorhombic S₈ (space group Fddd).", "Magnetism: no moments survive from a start with parallel spins.", "Band gap (SCAN): 2.08 eV, direct, at Γ."]}, "run_times": {"this_calculation": ["The learned potential PET-MAD, first guess at the structure, which DFT may not use (56 atoms): 11 s on 4 vCPUs (Intel Xeon).", "VASP, SCAN single point, 2 runs (56 atoms): 56 min (4 k-points, spin-polarised, light settings) and 3.3 h (12 k-points) on 16 vCPUs (AMD EPYC).", "The learned potential PET-OMat, finite-difference Hessian to precondition DFT's relaxation (56 atoms): 23 s on 4 vCPUs (AMD EPYC).", "VASP, SCAN relaxation (56 atoms, 4 k-points, 10 steps): 4.1 h on 16 vCPUs (AMD EPYC).", "VASP, SCAN single point with band energies (56 atoms, 6 k-points, bands at 42 k-points): 4.2 h on 16 vCPUs (AMD EPYC).", "Together these used 201 vCPU-hours."]}}